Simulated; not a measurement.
{"formula": "LaIrSb", "space_group": "I4_1md", "property": "plasma frequency and Fermi velocity", "method": {"name": "r²SCAN+rVV10", "program": "The DFT code and BoltzTraP2 26.3.1", "known_error": "In our tests on 28 metals, its plasma frequencies missed the measured ones by 13% in the median and were mostly too high, most of all in the magnets Fe and FeSn, at 1.7 and 2.6 times the measured."}, "notes": ["BoltzTraP2 interpolated the bands from 157 irreducible k-points. The sums over the Fermi surface are at 300 K, without spin–orbit coupling. The plasma frequency is Drude's, unscreened. All electrons are taken to have one mean free path λ, which isn't calculated. Correlations that make electrons heavier are left out."], "caution": "The crystal's structure or ground state is in some doubt; see the notes after the results.", "values": {"plasma_frequency_eV": 2.75, "rms_fermi_velocity_1e5_m_per_s": 3.99, "resistivity_times_mean_free_path_1e-16_ohm_m2": 27.5, "lowest_plasma_frequency_eV": 2.1, "highest_plasma_frequency_eV": 3.02, "resistivity_times_mean_free_path_along_best_axis_1e-16_ohm_m2": 23.5, "resistivity_times_mean_free_path_along_worst_axis_1e-16_ohm_m2": 41.2}, "structure": {"cell": {"a": 4.266, "c": 16.421}, "sites": [["La", "4a", 0, 0, 0], ["Ir", "4a", 0, 0, 0.4331], ["Sb", "4a", 0, 0, 0.591]], "relaxed_in": "r²SCAN+rVV10", "starting_structure": "a calculated one from the Alexandria database"}, "ground_state": {"method": "r²SCAN+rVV10", "program": "dft", "energy_above_hull_meV_per_atom": 69, "magnetic_order": "none"}, "notes_on_the_results": {"notes": ["The plasma frequency is 3.02 eV in the ab plane and 2.10 along c, with a root mean square of 2.75. On their own k-mesh, these sums have 0.45 states per eV and atom at the Fermi level.", "The resistivity times λ is 23.5 × 10⁻¹⁶ Ω m² in the ab plane and 41.2 along c, with a harmonic mean of 27.5.", "The remaining notes are on the crystal's structure and ground state.", "Another structure of this formula, one from the Materials Project in space group Pnma, lies 35 meV per atom below the crystal."]}, "run_times": {"this_property": ["r²SCAN+rVV10 single point with band energies (6 atoms, 400 k-points, bands at 60 k-points): 34 s on 4 vCPUs (Intel Xeon).", "r²SCAN+rVV10 single point with band energies, 2 runs (6 atoms, 400 k-points): 15 s (bands at 157 k-points) and 32 s (bands at 320 k-points) on 16 vCPUs (Intel Xeon).", "BoltzTraP2, band interpolation and Boltzmann transport, 2 runs (6 atoms, 5 bands): 4 s (60 irreducible k-points) and 4 s (157 irreducible k-points) on 4 vCPUs (AMD EPYC).", "Together these used 15 vCPU-minutes."]}}